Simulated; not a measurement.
{"formula": "SmCuTeS", "space_group": "Pbca", "property": "orbital make-up of the electronic states", "method": {"name": "r²SCAN, with Löwdin's projections of the states", "program": "our DFT code", "known_error": "In our tests on 61 crystals, our DFT code and VASP agreed within 0.05 eV on a centre and 1 point on a share nine times in ten, but another choice of orbitals often changes a share by 10 to 60% of itself, and typically moves a centre by 0.1 eV, or by 0.3 for an early metal's d and 0.7 for a metal's p."}, "notes": ["Our DFT code projects the states on free atoms' orbitals, made orthogonal by Löwdin's method, and our own script averages over energy, so counts and shares are approximate.", "A shell's centre is the mean energy of the middle 80% of its filled states, over all its element's atoms, and its marks are the means around their 10% and 90% points. Its count includes its share of the bonds, so a formally empty shell has one too.", "Energies are from the valence-band top, and states are counted down to −12 eV, or −17 for Sm 5d, Te 5s, Te 5p and S 3p. A shell may have gaps between its marks, so its centre is a mean and needn't be a level. Weight in a distant band can pull a mark far out, and the centre too.", "The shares of the highest filled and the lowest empty state are means over any states that are degenerate with them. Those within 0.3 eV can differ, since a flatter band nearby can outweigh that state.", "The rest of the states lies in shells that aren't named, such as most elements' outer s, or in no orbital, as between the atoms. Most metals' empty p shells aren't projected on, so their neighbours' counts and shares take in part of that weight.", "The d shell of Sm is wide enough to take in part of the neighbours' states, so its weight in the filled states can be too high.", "These states are calculated without spin–orbit coupling, which would split Te 5p, and could mix or swap the make-up of the band edges.", "The remaining notes are on the crystal's structure and ground state.", "Sm is calculated as trivalent, with its 4f electrons held in the core, so their moment and levels are left out. Its PAW file is pslibrary's, regenerated with an added f projector that was set by agreement with VASP.", "Sm's empty 4f level may really lie below the conduction band, and narrow the gap.", "The ground state's band edges weren't searched for again with spin–orbit coupling, so its gap with that may be too wide. The ground state's two gaps alone don't show whether spin–orbit coupling has inverted the bands.", "r²SCAN puts Cu's and Ag's filled d levels too high, so such a compound's gap is typically 0.6 to 1.1 eV too narrow, and can close.", "With spin–orbit coupling a gap in r²SCAN is usually too narrow, unless the bands are inverted, so it needn't be nearer the real one than the gap without.", "The ground state's values with spin–orbit coupling are our DFT code's without it, plus the changes that VASP finds in r²SCAN, since our DFT code can't add it with our PAW files that hold 4f electrons in the core."], "caution": "The crystal's structure or ground state is in some doubt; see the notes after the results.", "structure": {"cell": {"a": 7.576, "b": 12.706, "c": 7.554}, "sites": [["Sm", "8c", 0.2408, 0.0678, 0.0226], ["Cu", "8c", 0.0698, 0.2076, 0.6634], ["Te", "8c", 0.2253, 0.6956, 0.3865], ["S", "8c", 0.0023, 0.0382, 0.7401]], "relaxed_in": "r²SCAN", "starting_structure": "a measured one from the Crystallography Open Database"}, "values": {"filled_shells": {"Sm 5d": {"electrons_per_atom": 1.9, "centre_eV": null, "lower_mark_eV": null, "upper_mark_eV": -1.2}, "Cu 3d": {"electrons_per_atom": 9.8, "centre_eV": -2.54, "lower_mark_eV": -3.9, "upper_mark_eV": -1.3}, "Te 5s": {"electrons_per_atom": 1.7, "centre_eV": -11.56, "lower_mark_eV": -11.9, "upper_mark_eV": -8.8}, "Te 5p": {"electrons_per_atom": 4.7, "centre_eV": -3.08, "lower_mark_eV": -5.2, "upper_mark_eV": -0.8}, "S 3p": {"electrons_per_atom": 4.8, "centre_eV": -3.89, "lower_mark_eV": -5.3, "upper_mark_eV": -1.7}}, "shares_within_0.3_eV_of_the_valence_band_top_percent": {"Te 5p": 48, "Cu 3d": 28, "S 3p": 12, "Sm 5d": 9, "the rest": 4}, "shares_within_0.3_eV_of_the_conduction_band_bottom_percent": {"Sm 5d": 81, "Te 5p": 5, "Cu 3d": 4, "S 3p": 3, "the rest": 7}, "shares_of_the_highest_filled_state_percent": {"Te 5p": 50, "Cu 3d": 26, "S 3p": 15, "Sm 5d": 5, "the rest": 3}, "shares_of_the_lowest_empty_state_percent": {"Sm 5d": 90, "Cu 3d": 3, "Te 5p": 1, "the rest": 7}}, "ground_state": {"method": "r²SCAN", "program": "our DFT code", "energy_above_hull_meV_per_atom": 0, "magnetic_order_without_4f_moments": "none"}, "notes_on_the_results": {"notes": ["Part of Sm 5d lies far down, among the s bands, which pull its lower mark down to −10.8 eV, and can pull its centre too, which comes out at −3.96 eV, so neither is given as a value.", "The remaining notes are on the crystal's structure and ground state.", "Learned potentials relaxed some other structures of this formula and put them higher, and DFT didn't calculate them, so one may still be lower."]}, "run_times": {"this_property": ["Our DFT code, r²SCAN single point with density of states (32 atoms, 48 k-points, 320-point k-mesh for the density of states): 95 s on 16 vCPUs (AMD EPYC)."]}}